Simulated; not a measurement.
{"material": "amorphous Si₆₀B₃₂Al₈ oxynitride with 50% N", "nominal_atomic_percent": {"Al": 3.28, "B": 13.11, "N": 29.51, "O": 29.51, "Si": 24.59}, "how_its_cells_were_made": "The learned potential PET-MAD-S 1.6 cooled 6 melts of about 100 atoms (starting temperature 3800 to 4300 K) at 100 to 120 K/ps, with its pressure corrected to DFT's, to 45% of their starting temperature, and then to 300 K in a few ps. VASP, in r²SCAN+rVV10 without spin, then relaxed each glass's atoms and volume at 0 K. Springs kept the hot anions from pairing. So fast a quench leaves more disorder than a real glass has, and the composition may really crystallise or unmix.", "caution": "Some of these results are doubtful; see the notes after them.", "cell": "Number 2 of 6. One cell's values scatter about the glass's.", "atoms_in_the_cell": {"Al": 4, "B": 13, "N": 29, "O": 30, "Si": 24}, "structure": {"method": "A learned potential's quench, last relaxed in r²SCAN+rVV10 by our DFT code.", "cubic_cell_side_angstrom": 10.464, "positions_angstrom": {"Al": [[5.82, 6.37, 5.38], [3.88, 7.77, 6.57], [4.78, 3.98, 6.38], [8.04, 1.95, 2.16]], "B": [[1.73, 5.64, 9.69], [6.11, 8.7, 4.38], [6.68, 6.91, 2.64], [10.15, 1.24, 0.13], [1.15, 6.74, 5.54], [3.76, 8.87, 4.42], [0.74, 9.9, 1.67], [1.58, 9.07, 6.12], [9.76, 3.57, 7.53], [7.55, 4.29, 6.6], [3.08, 5.26, 5.44], [1.88, 5.98, 3.33], [0.95, 3.01, 3.36]], "N": [[10.24, 10.34, 0.74], [1.61, 5.46, 5.92], [9.26, 2.25, 0.67], [2.79, 8.89, 5.44], [3.14, 5.58, 3.96], [4.21, 5.89, 6.3], [0.54, 1.39, 9.36], [7.1, 6.74, 1.26], [1.45, 2.89, 2.18], [6.85, 9.79, 4.99], [8.78, 3.57, 6.45], [6.88, 8.18, 3.28], [3.37, 9.22, 0.41], [1.71, 4.23, 10.11], [4.93, 8.1, 4.91], [6.38, 2.47, 1.53], [1.06, 6.89, 4.11], [0.68, 3.28, 7.33], [8.12, 3.13, 3.69], [7.0, 7.4, 6.45], [3.13, 3.69, 5.62], [0.39, 8.87, 8.91], [9.58, 9.12, 4.29], [6.5, 4.45, 5.61], [3.91, 4.12, 1.79], [0.93, 7.8, 6.46], [0.42, 3.2, 4.61], [0.91, 10.31, 6.59], [6.01, 5.7, 3.38]], "O": [[4.07, 6.96, 1.96], [1.57, 5.53, 2.09], [6.79, 1.25, 9.55], [3.81, 9.44, 3.17], [9.57, 3.78, 8.88], [6.26, 9.17, 10.45], [6.43, 9.74, 7.8], [7.3, 3.82, 9.97], [9.45, 7.64, 0.25], [8.79, 9.56, 6.8], [2.4, 6.6, 10.41], [9.33, 6.77, 7.72], [4.81, 2.89, 9.89], [4.9, 6.99, 10.07], [4.35, 0.48, 8.93], [1.77, 0.23, 2.06], [1.07, 6.09, 8.6], [9.27, 5.05, 0.72], [5.18, 2.61, 7.36], [9.3, 6.84, 2.72], [9.3, 1.15, 5.23], [0.72, 8.6, 2.14], [2.76, 2.41, 8.38], [7.36, 5.04, 7.72], [4.06, 1.25, 1.9], [3.64, 8.48, 8.16], [8.04, 0.28, 2.62], [8.47, 9.82, 9.41], [7.3, 7.17, 9.16], [5.29, 3.05, 3.75]], "Si": [[1.33, 2.93, 8.91], [3.28, 9.73, 9.14], [8.88, 3.72, 10.33], [9.7, 9.12, 10.14], [8.81, 6.52, 1.2], [3.31, 10.26, 1.87], [10.37, 7.91, 3.35], [4.34, 5.54, 2.72], [6.9, 10.14, 9.3], [7.23, 9.13, 6.53], [2.17, 4.14, 1.35], [4.31, 2.07, 8.58], [1.1, 10.4, 8.39], [7.97, 9.56, 3.67], [1.47, 3.76, 5.91], [4.84, 2.65, 2.2], [6.33, 2.6, 10.34], [9.2, 2.76, 4.96], [6.64, 3.96, 3.97], [9.84, 10.17, 5.74], [6.37, 7.53, 10.39], [0.31, 7.41, 8.0], [3.62, 7.48, 0.48], [7.74, 6.61, 7.74]]}}, "density": {"method": "The volume that VASP's r²SCAN+rVV10 gave after the learned potential's quench.", "known_error": "It was 4% from the measured density (root mean square) in 45 oxide glasses and dense films.", "g_per_cm3": 2.62}, "thermal_conductivity": {"method": "Calculated by the harmonic theory of Allen and Feldman, in r²SCAN+rVV10 without spin, by our plane-wave PAW DFT code. That relaxed the cell's atoms again at its volume, to 0.003 eV/Å, and found its force constants by perturbation theory, at 500 eV and Γ. They were interpolated to 4×4×4 wavevectors. The long-ranged forces of the Born charges are left out in this cell, where the filled and empty levels at that k-point, which may be a defect's, lie within 0.5 eV, and the levels there are smeared by 0.05 eV. A mode's diffusivity sums its couplings to the others by the heat flux, and we gave that sum's delta function a Gaussian's standard deviation of 1.8 meV, which is four spacings of the lower half of the modes. The modes have Bose–Einstein statistics, and the structure is frozen at every temperature. Anharmonicity, the long free paths of sound waves, any electrons' heat and a film's interfaces are left out.", "known_error": "It usually reads low, and it failed its check on films. For about 55 bulk oxide glasses at room temperature, it gave a median 0.8 of the measured value, and 0.65 to 1.1 for eight in ten. About a quarter of those were measured as diffusivities, which we multiplied by our own heat capacities. For 19 oxide and nitride films the median was 0.8 too, but that range was 0.5 to 1.6, and it predicted the changes between one laboratory's films no better than assuming none. In–Zn and In–Ga–Zn oxides read 0.45 to 0.75, and no oxide of Hf or Zr could be checked. Other temperatures are nearly unchecked, and the cold values can be much lower still, as Si₃N₄'s was at 100 K.", "at_300_k_w_per_m_k": 1.07, "along_x_y_and_z_at_300_k_w_per_m_k": [1.04, 1.03, 1.15], "by_temperature_w_per_m_k": {"100 K": 0.449, "150 K": 0.687, "200 K": 0.86, "250 K": 0.984, "300 K": 1.07, "400 K": 1.19, "500 K": 1.26, "600 K": 1.3}}, "notes_on_the_results": {"caution": ["In this cell, as last relaxed in r²SCAN+rVV10 by our DFT code, boron has only two neighbours within 2 Å at 1 of 13 sites. The learned potential's fast quench often leaves such atoms, which a real glass needn't have. In r²SCAN+rVV10, cells with them typically have a harmonic mode at 1,800 to 2,100 cm⁻¹, which cells without them lack."]}, "run_times": ["r²SCAN+rVV10 relaxation, perturbation theory and Allen–Feldman sums in our DFT code (100 atoms): 224 s on 16 vCPUs (AMD EPYC)."]}